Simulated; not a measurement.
{"formula": "BaY3F11", "space_group": "P-1", "property": "band gap", "method": {"name": "HSE06, without phonons or spin–orbit coupling, but for the values that name the coupling", "program": "dft"}, "notes": ["Coordinates of k are in the reciprocal axes of the conventional cell."], "values": {"band_gap_eV": 9.49, "gap_type": "indirect, but nearly direct", "valence_top_at": "zone-boundary point k = (0, 0.5, 0)", "conduction_bottom_at": "Γ", "least_direct_gap_eV": 9.51, "least_direct_gap_at": "Γ", "band_gap_with_spin_orbit_eV": 9.49}, "structure": {"cell": {"a": 7.677, "b": 8.075, "c": 8.125, "alpha": 80.97, "beta": 64.31, "gamma": 63.5}, "sites": [["Ba", "2i", 0.1884, 0.2525, 0.3407], ["Y", "2i", 0.2273, 0.2475, 0.7979], ["Y", "2i", 0.2702, 0.7682, 0.7079], ["Y", "2i", 0.3117, 0.7439, 0.1514], ["F", "2i", 0.0517, 0.6219, 0.3026], ["F", "2i", 0.0637, 0.0354, 0.2435], ["F", "2i", 0.0697, 0.7931, 0.0206], ["F", "2i", 0.1287, 0.5569, 0.792], ["F", "2i", 0.2267, 0.7151, 0.4657], ["F", "2i", 0.2696, 0.0414, 0.6142], ["F", "2i", 0.3236, 0.316, 0.9948], ["F", "2i", 0.3515, 0.916, 0.8903], ["F", "2i", 0.3972, 0.3121, 0.5042], ["F", "2i", 0.4264, 0.8957, 0.2651], ["F", "2i", 0.4878, 0.5654, 0.8441]], "relaxed_in": "r²SCAN", "starting_structure": "a calculated one from the Materials Project"}, "ground_state": {"method": "r²SCAN", "program": "dft", "energy_above_hull_meV_per_atom": 48, "band_gap_eV": 7.99, "magnetic_order": "none"}, "notes_on_the_results": {"notes": ["Spin–orbit coupling doesn't change the gap in r²SCAN on this structure, and so is taken not to change HSE06's."], "on_the_method": {"known_error": "In our tests on 19 halides to which it gave over 6 eV, HSE06 was 2 eV narrower than the measured gap on average."}}, "run_times": {"this_property": ["HSE06 single point with band energies (30 atoms, 3×3×3 k-mesh, bands at 7 k-points): 41 s on 16 vCPUs (AMD EPYC).", "r²SCAN+SOC single point with band energies (30 atoms, 3×3×3 k-mesh, with a search for the band edges over many further k-points): 35 s on 16 vCPUs (AMD EPYC).", "Together these used 20 vCPU-minutes.", "Of these, the runs added for a study of the band edges with spin–orbit coupling (methods run: r²SCAN+SOC) used 9.3 vCPU-minutes.", "A calculation may also rest on runs that weren't added for it."]}}